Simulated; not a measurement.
{"formula": "Ag2MgGeS4", "space_group": "Pmn2_1", "property": "Pockels effect", "method": {"name": "r²SCAN perturbation theory for χ⁽²⁾, the Raman tensors, the Born charges and the vibrations at Γ, in a clamped cell at 0 K and at low optical frequency", "program": "The DFT code, with our own scripts for combining those by Veithen, Gonze and Ghosez's formula", "known_error": "In our tests on ten bulk crystals with gaps over 1.5 eV in r²SCAN, a main entry was typically 16% from the measured one and 0.6 to 1.3 times it, but three or four times off against films of AlN and GaN, and other entries were rougher."}, "notes": ["r is in Voigt's notation, with x, y and z along a, b and c. Symmetry gives the entries that aren't listed, and all change sign in the inverted crystal.", "Each largest value is over all polarisations of the light and directions of the field. The field's sense, which isn't given, is the one that makes r positive, and its parts' signs follow that.", "A field E changes the refractive index n by −n³rE/2.", "The remaining notes are on the crystal's structure and ground state.", "r²SCAN puts Cu's and Ag's filled d levels too high, so such a compound's gap is typically 0.6 to 1.1 eV too narrow, and can close."], "values": {"largest_r_pm_per_V": 2.79, "largest_n3r_pm_per_V": 38.9, "largest_n3r_over_the_permittivity_along_the_field_pm_per_V": 4.78, "of_the_largest_r": {"light_polarised": "along c", "field": "along c", "electrons_part_pm_per_V": 1.89, "ions_part_pm_per_V": 0.9, "clamped_permittivity_along_the_field": 8.14, "vibrations_that_give_most": [{"frequency_cm-1": 229, "part_pm_per_V": 1.19, "kinetic_energy": "86% on S"}, {"frequency_cm-1": 385, "part_pm_per_V": -0.53, "kinetic_energy": "72% on S and 23% on Ge"}, {"frequency_cm-1": 360, "part_pm_per_V": 0.4, "kinetic_energy": "86% on S"}]}, "r_pm_per_V": {"r33": -2.79, "r23": 1.64, "r42": 1.14, "r51": 0.81, "r13": 0.0}, "electrons_parts_pm_per_V": {"r33": -1.89, "r23": 0.66, "r42": 0.66, "r51": -0.14, "r13": -0.16}, "ions_parts_pm_per_V": {"r33": -0.9, "r23": 0.97, "r42": 0.48, "r51": 0.95, "r13": 0.16}, "refractive_indices_for_light_polarised": {"along a": 2.292, "along b": 2.398, "along c": 2.406}}, "structure": {"cell": {"a": 7.688, "b": 7.071, "c": 6.581}, "sites": [["Ag", "4b", 0.2413, 0.174, 0], ["Mg", "2a", 0, 0.3541, 0.4787], ["Ge", "2a", 0, 0.6713, 0.9849], ["S", "2a", 0, 0.3826, 0.8527], ["S", "2a", 0, 0.6659, 0.3224], ["S", "4b", 0.2366, 0.8291, 0.8824]], "relaxed_in": "r²SCAN", "starting_structure": "a calculated one from the Alexandria database"}, "ground_state": {"method": "r²SCAN", "program": "dft", "energy_above_hull_meV_per_atom": 8, "magnetic_order": "none"}, "notes_on_the_results": {"notes": ["The electrons' response keeps r²SCAN's own gap, which is about 1.5 eV on its k-mesh, though a mesh can miss the band edges. The cell is clamped, as above its acoustic resonances, so the part that a piezoelectric strain adds is left out.", "The product n³r is largest for about the same light and field as r.", "The ratio of n³r to the clamped permittivity along the field is largest for about the same light and field as r."]}, "run_times": {"this_property": ["r²SCAN DFPT Raman tensors and χ⁽²⁾ with their ground state (16 atoms, 48 k-points, 252-point k-mesh for the density and further k-points of its own for the field's response): 4.4 min on 16 vCPUs (AMD EPYC).", "r²SCAN DFPT Γ-point phonons, permittivity and Born charges with their ground state (16 atoms, 48 k-points, further k-points of its own for the field's response): 1.7 min on 16 vCPUs (AMD EPYC).", "Together these used 97 vCPU-minutes."]}}